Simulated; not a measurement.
{"material": "P4₁2₁2 Ti₅Si₄(001) on P6/mmm ZrB₂(11-20)", "family": "joints between two conductors", "design": {"substrate": "ZrB2", "film": "Ti5Si4", "fit": 1}, "method": "One abrupt interface between two stoichiometric slabs in vacuum, at 0 K, with the film strained to the substrate. Indices are on the axes of each space group's standard setting. Each crystal was relaxed beforehand in r²SCAN+rVV10 in VASP. The learned potential PET-MAD ranked its faces and endings, and with D3 chose the arrangement, and but for magnetic metals and some other magnets set the film's thinning and inner displacements and each slab's far face, which DFT holds as they are. r²SCAN+rVV10 in our DFT code (PAW, 480 eV, dipole correction) relaxed up to 6 Å on each side of the interface, and the same atoms of each slab alone, for up to three pairs of endings. The values are those of the pair with the highest work of separation less the cost of its two cuts, which is the potential's less what the bare slabs gain in DFT.", "check_against_measurements": {"summary": "The works were compared with published values for 30 pairs. The 6 pairs of solid elements, whose values rest on estimated surface energies, were 0.27 J/m² off (root mean square), but the 24 of a metal on a carbide, nitride or boride, mostly measured as liquid drops and then raised by 28% (the median by which the solid metals' calculated surface energies exceed their liquids' measured surface tensions), were 1.3 J/m² too high on average, and their differences hardly beat predicting none (1.15 against 1.26 J/m²). The work functions of 41 faces, nearly all of elements, were 0.31 eV off, and 0.11 eV too low on average. Works between other compounds, and the distance, are unchecked. About a fifth of the library was added after this comparison: most of its magnets, ordered alloys and semimetals, every crystal of over 24 atoms, and those with Pr, Nd or a noble gas.", "properties": {"work of separation": {"bar": "missed, with an error in a change of 1.18 J/m², against a bar of 0.45 and 1.44 for predicting no change", "least_change_taken_as_resolved": "1.45 J/m²"}, "contact potential": {"bar": "missed, with an error in a change of 0.41 eV, against a bar of 0.30 and 0.82 for predicting no change", "least_change_taken_as_resolved": "0.45 eV"}}}, "warnings": ["Only those faces of Ti₅Si₄ that have small cells were tried, so it may have one of lower energy.", "Nothing tests how far the two crystals would react in time, or whether this interface could be grown. Other faces, endings or oxygen contents can give very different values."], "caution": "Some of these results are doubtful; see the notes after them.", "substrate": {"formula": "ZrB2", "space_group": "P6/mmm", "lattice_lengths_A": [3.165, 3.165, 3.547], "face": "(11-20)", "cells_in_the_ending": 1, "outer_planes_before_relaxing": "ZrB₂, ZrB₂ at 1.6 Å", "on_the_relaxed_bare_face": "each element's outermost atom lies at a depth of 0.0 Å for Zr and 0.2 Å for B", "bare_work_function_eV": 4.14}, "film": {"formula": "Ti5Si4", "space_group": "P4_12_12", "lattice_lengths_A": [6.679, 6.679, 12.144], "face": "(001)", "cells_in_the_ending": 1, "outer_planes_before_relaxing": "Ti, Ti at 0.4 Å, Si₂ at 0.9 Å, Ti₂ at 1.5 Å", "on_the_relaxed_bare_face": "each element's outermost atom lies at a depth of 0.0 Å for Ti and 0.4 Å for Si", "note": "The lattice lengths are the unstrained crystal's, and the bare levels the strained film's.", "bare_work_function_eV": 3.62}, "fit": "3 cells of Ti₅Si₄(001) on 7 of ZrB₂(11-20), with [100] along [1-101], in 136.1 Å² and 276 atoms; the film is strained by +4.2% and −2.4% in the plane and −0.3% along its normal", "values": {"work_of_separation_J_per_m2": 3.87, "shortest_distance_across_A": 2.0, "contact_potential_eV": -0.52}, "standard_errors": {}, "definitions": {"work_of_separation_J_per_m2": "The energy to part the interface into two relaxed slabs, with the film still strained.", "shortest_distance_across_A": "The shortest distance between an atom of the substrate and one of the film.", "contact_potential_eV": "The film's work function less the substrate's, on the bare faces that join."}, "search": ["the learned potential PET-MAD, with D3's dispersion, relaxed 30 placings of 3 pairs of endings, and has a work of separation of 4.10 J/m² for this one", "ZrB₂ ends, before relaxing and in one cell of its face, in ZrB₂, ZrB₂ at 1.6 Å", "Ti₅Si₄ ends, before relaxing and in one cell of its face, in Ti, Ti at 0.4 Å, Si₂ at 0.9 Å, Ti₂ at 1.5 Å", "Ti₅Si₄ is chiral, and the search may have laid it in either hand"], "other_endings": ["in the same DFT with Ti₅Si₄ ending in Si, Ti at 0.4 Å, Ti at 0.8 Å, Ti at 1.2 Å (the cut goes through a plane of Si₂, and leaves it partly filled, with Si), which ranks 0.35 J/m² behind: contact potential −0.12 eV and work of separation 3.68 J/m², with a bare work function of 4.02 eV for Ti₅Si₄ and Si–B nearest across (its joined cell's furthest atom, of Si, moved 1.96 Å; less sure, for a rearranged joined cell)", "in the same DFT with Ti₅Si₄ ending in Ti, Si₂ at 0.5 Å, Ti₂ at 1.1 Å, Si₂ at 1.8 Å, which ranks 0.57 J/m² behind: contact potential +0.25 eV and work of separation 3.28 J/m², with a bare work function of 4.39 eV for Ti₅Si₄ and Si–B nearest across (its joined cell's furthest atom, of Ti, moved 0.93 Å)"], "bonding": "shortest distance across 2.00 Å (Si–B, the film's atom first); contacts within 1.17 times their covalent radii and 0.7 Å of both atoms' shortest: Si–B 5.1 per nm² at 2.00–2.15 Å, Ti–B 19.8 per nm² at 2.06–2.83 Å, Ti–Zr 10.3 per nm² at 2.42–3.52 Å, Si–Zr 3.7 per nm² at 2.66–3.04 Å", "structure": {"cell_A": [[3.547, 5.481, 0.0], [-17.736, 10.962, 0.0], [0.0, 0.0, 38.4]], "symbols": "Zr B B Zr B B Zr B B Zr B B Zr B B Zr B B Zr B B Zr B B Zr B B Zr B B Zr B B Zr B B Zr B B Zr B B Zr B B Zr B B Zr B B Zr B B Zr B B Zr B B Zr B B Zr B B Zr B B Zr B B Zr B B Zr B B Zr B B Zr B B Zr B B Zr B B Zr B B Zr B B Zr B B Zr B B Zr B B Zr B B Zr B B Zr B B Zr B B Zr B B Zr B B Zr B B Zr B B Zr B B Zr B B Zr B B Zr B B Zr B B Zr B B Zr B B Zr B B Zr B B Zr B B Zr B B Zr B B Zr B B Ti Si Si Ti Ti Si Si Ti Ti Ti Si Si Ti Ti Si Si Ti Ti Ti Si Si Ti Ti Si Si Ti Ti Ti Si Si Ti Ti Si Si Ti Ti Ti Si Si Ti Ti Si Si Ti Ti Ti Si Si Ti Ti Si Si Ti Ti Ti Si Si Ti Ti Si Si Ti Ti Ti Si Si Ti Ti Si Si Ti Ti Ti Si Si Ti Ti Si Si Ti Ti Ti Si Si Ti Ti Si Si Ti Ti Ti Si Si Ti Ti Si Si Ti Ti Ti Si Si Ti Ti Si Si Ti Ti", "substrate_atoms": 168, "positions_from_the_learned_potential_A": [[-14.19, 13.7, 7.3], [-12.42, 11.82, 7.43], [-15.96, 10.11, 7.43], [-17.73, 10.96, 8.91], [-12.41, 14.61, 8.89], [-12.41, 12.8, 8.89], [-14.19, 13.7, 10.48], [-12.42, 11.88, 10.5], [-15.96, 10.05, 10.5], [-14.19, 16.44, 12.07], [-12.41, 14.62, 12.07], [-12.41, 12.79, 12.07], [-14.18, 13.7, 13.66], [-12.42, 11.87, 13.65], [-15.96, 10.05, 13.66], [-17.72, 10.96, 15.23], [-12.4, 14.61, 15.23], [-12.41, 12.78, 15.23], [-14.17, 13.68, 16.8], [-12.41, 11.84, 16.83], [-15.91, 10.04, 16.84], [-14.16, 10.91, 18.53], [-12.37, 14.55, 18.42], [-12.4, 12.8, 18.36], [-10.64, 13.7, 7.3], [-8.87, 11.82, 7.43], [-12.41, 10.11, 7.43], [-14.19, 10.96, 8.91], [-12.41, 9.13, 8.89], [-8.87, 12.8, 8.89], [-10.64, 13.7, 10.48], [-8.87, 11.88, 10.5], [-12.41, 10.05, 10.5], [-14.19, 10.96, 12.07], [-12.41, 9.14, 12.07], [-8.87, 12.79, 12.07], [-10.64, 13.7, 13.65], [-8.87, 11.87, 13.64], [-12.42, 10.04, 13.65], [-14.18, 10.96, 15.24], [-12.42, 9.13, 15.21], [-8.87, 12.79, 15.19], [-10.65, 13.69, 16.79], [-8.86, 11.85, 16.75], [-12.41, 10.04, 16.82], [-10.62, 10.88, 18.4], [-12.48, 9.07, 18.3], [-8.94, 12.74, 18.22], [-7.09, 8.22, 7.3], [-5.32, 6.34, 7.43], [-5.32, 10.11, 7.43], [-7.09, 10.96, 8.91], [-5.32, 9.13, 8.89], [-5.32, 7.32, 8.89], [-7.09, 8.22, 10.48], [-5.32, 6.4, 10.5], [-5.32, 10.05, 10.5], [-7.09, 10.96, 12.07], [-5.32, 9.14, 12.07], [-5.32, 7.31, 12.07], [-7.08, 8.23, 13.64], [-5.33, 6.4, 13.66], [-5.32, 10.05, 13.66], [-7.08, 10.97, 15.21], [-5.31, 9.15, 15.23], [-5.33, 7.33, 15.23], [-7.05, 8.25, 16.85], [-5.36, 6.42, 16.84], [-5.32, 10.1, 16.85], [-7.12, 5.64, 18.6], [-5.2, 9.21, 18.35], [-5.2, 7.39, 18.37], [-10.64, 8.22, 7.3], [-8.87, 6.34, 7.43], [-8.87, 10.11, 7.43], [-10.64, 10.96, 8.91], [-8.87, 9.13, 8.89], [-8.87, 7.32, 8.89], [-10.64, 8.22, 10.48], [-8.87, 6.4, 10.5], [-8.87, 10.05, 10.5], [-10.64, 10.96, 12.07], [-8.87, 9.14, 12.07], [-8.87, 7.31, 12.07], [-10.64, 8.22, 13.63], [-8.86, 6.4, 13.65], [-8.86, 10.05, 13.64], [-10.66, 10.95, 15.21], [-8.86, 9.14, 15.18], [-8.86, 7.32, 15.2], [-10.67, 8.22, 16.79], [-8.87, 6.42, 16.81], [-8.86, 10.06, 16.71], [-7.13, 10.98, 18.43], [-8.88, 9.18, 18.1], [-8.88, 7.37, 18.21], [-3.55, 8.22, 7.3], [-1.77, 6.34, 7.43], [-5.32, 4.63, 7.43], [-7.09, 5.48, 8.91], [-5.32, 3.64, 8.89], [-1.77, 7.32, 8.89], [-3.55, 8.22, 10.48], [-1.77, 6.4, 10.5], [-5.32, 4.57, 10.5], [-7.09, 5.48, 12.07], [-5.32, 3.65, 12.07], [-1.77, 7.31, 12.07], [-3.55, 8.23, 13.65], [-1.78, 6.4, 13.65], [-5.33, 4.57, 13.66], [-7.09, 5.5, 15.25], [-5.34, 3.66, 15.23], [-1.78, 7.31, 15.22], [-3.55, 8.25, 16.81], [-1.79, 6.39, 16.8], [-5.36, 4.58, 16.83], [-3.61, 5.5, 18.23], [-5.35, 3.59, 18.38], [-1.81, 7.29, 18.39], [-0.0, 2.74, 7.3], [-15.96, 11.82, 7.43], [1.77, 4.63, 7.43], [0.0, 5.48, 8.91], [1.78, 3.64, 8.89], [-15.96, 12.8, 8.89], [0.0, 2.74, 10.48], [-15.96, 11.88, 10.5], [1.77, 4.57, 10.5], [-0.0, 5.48, 12.07], [1.77, 3.65, 12.07], [-15.96, 12.79, 12.07], [0.0, 2.74, 13.65], [-15.96, 11.87, 13.66], [1.77, 4.56, 13.65], [-0.01, 5.48, 15.23], [1.77, 3.65, 15.22], [-15.96, 12.79, 15.24], [-0.01, 2.75, 16.83], [-15.93, 11.87, 16.82], [1.77, 4.57, 16.8], [-17.66, 10.94, 18.28], [1.78, 3.7, 18.39], [-15.98, 12.84, 18.4], [-3.55, 2.74, 7.3], [1.77, 6.34, 7.43], [-1.77, 4.63, 7.43], [-3.55, 5.48, 8.91], [-1.77, 3.64, 8.89], [-1.77, 1.83, 8.89], [-3.55, 2.74, 10.48], [1.77, 6.4, 10.5], [-1.77, 4.57, 10.5], [-3.55, 5.48, 12.07], [-1.77, 3.65, 12.07], [-1.77, 1.83, 12.07], [-3.55, 2.74, 13.65], [1.77, 6.39, 13.65], [-1.78, 4.56, 13.65], [-3.57, 5.48, 15.22], [-1.78, 3.65, 15.22], [-1.78, 1.82, 15.23], [-3.56, 2.71, 16.82], [1.78, 6.39, 16.81], [-1.8, 4.54, 16.8], [-0.02, 5.46, 18.36], [-1.82, 3.62, 18.44], [-1.75, 1.8, 18.42], [-13.61, 10.42, 30.99], [-11.01, 10.91, 31.1], [-6.67, 11.75, 30.68], [-11.8, 13.12, 30.24], [-10.61, 8.64, 30.17], [-13.04, 8.5, 29.55], [-8.14, 8.7, 29.49], [-8.85, 11.33, 29.19], [-11.94, 10.73, 28.68], [-14.92, 10.12, 28.23], [-10.77, 12.87, 27.91], [-9.78, 9.21, 27.77], [-12.06, 8.38, 27.19], [-13.19, 12.91, 27.15], [-7.5, 11.63, 26.61], [-13.11, 10.5, 26.41], [-10.33, 11.08, 26.06], [-11.07, 14.04, 25.66], [-9.45, 7.9, 25.29], [-8.74, 12.8, 24.81], [-12.61, 12.1, 24.7], [-7.68, 10.61, 24.07], [-12.41, 9.68, 24.04], [-9.95, 9.67, 23.4], [-15.05, 9.79, 23.44], [-10.67, 12.4, 23.0], [-11.14, 7.5, 22.36], [-7.76, 8.11, 22.38], [-8.77, 10.79, 21.48], [-13.48, 9.19, 21.85], [-11.3, 10.07, 21.15], [-6.19, 10.35, 21.11], [-12.36, 12.19, 20.4], [-11.31, 7.94, 19.7], [-10.38, 13.51, 19.74], [-8.9, 8.55, 20.04], [-7.69, 6.77, 30.99], [-5.1, 7.26, 31.1], [-0.76, 8.1, 30.68], [-5.89, 9.47, 30.24], [-4.7, 4.98, 30.17], [-7.13, 4.84, 29.55], [-2.23, 5.05, 29.49], [-2.94, 7.68, 29.19], [-6.03, 7.08, 28.68], [-9.01, 6.47, 28.23], [-4.86, 9.21, 27.91], [-3.87, 5.56, 27.77], [-6.15, 4.73, 27.19], [-7.28, 9.26, 27.15], [-1.59, 7.98, 26.61], [-7.2, 6.85, 26.41], [-4.42, 7.43, 26.06], [-5.16, 10.38, 25.66], [-3.54, 4.24, 25.29], [-2.81, 9.2, 24.9], [-6.66, 8.45, 24.75], [-1.79, 6.97, 24.32], [-6.52, 6.04, 24.02], [-4.06, 6.14, 23.63], [-9.0, 6.05, 23.31], [-4.63, 8.8, 23.15], [-5.1, 3.93, 22.6], [-2.04, 4.56, 22.6], [-2.63, 7.18, 21.98], [-7.24, 5.26, 21.59], [-5.13, 6.67, 21.26], [-3.51, 2.49, 19.94], [-6.43, 8.25, 19.75], [-5.08, 4.47, 20.2], [-3.53, 8.36, 19.89], [-2.43, 5.32, 20.27], [-1.78, 3.11, 30.99], [0.81, 3.61, 31.1], [-12.58, 15.41, 30.68], [0.03, 5.81, 30.24], [-16.53, 12.29, 30.17], [-1.22, 1.19, 29.55], [-14.05, 12.36, 29.49], [-14.76, 14.99, 29.19], [-0.12, 3.42, 28.68], [-3.1, 2.81, 28.23], [1.06, 5.56, 27.91], [-15.69, 12.86, 27.77], [-0.23, 1.07, 27.19], [-1.37, 5.6, 27.15], [-13.41, 15.29, 26.61], [-1.29, 3.2, 26.41], [1.49, 3.77, 26.06], [0.76, 6.73, 25.66], [-15.37, 11.55, 25.29], [3.09, 5.53, 24.92], [-0.75, 4.8, 24.8], [-13.64, 14.28, 24.22], [-0.64, 2.39, 24.16], [-15.95, 13.45, 23.67], [-3.21, 2.41, 23.41], [1.25, 5.15, 23.21], [-17.14, 11.38, 22.6], [-14.11, 11.9, 22.22], [-14.76, 14.59, 21.96], [-1.49, 2.01, 21.83], [-0.06, 2.89, 19.89], [-12.39, 14.9, 21.01], [-0.15, 5.39, 21.11], [-16.05, 11.92, 20.33], [2.18, 5.42, 20.4], [-14.31, 13.7, 19.67]], "relaxed_positions_A": [[-14.19, 13.7, 7.3], [-12.42, 11.82, 7.43], [-15.96, 10.11, 7.43], [-17.73, 10.96, 8.91], [-12.41, 14.61, 8.89], [-12.41, 12.8, 8.89], [-14.19, 13.7, 10.48], [-12.42, 11.88, 10.5], [-15.96, 10.05, 10.5], [-14.19, 16.44, 12.07], [-12.41, 14.62, 12.07], [-12.41, 12.79, 12.07], [-14.19, 13.7, 13.67], [-12.42, 11.87, 13.65], [-15.96, 10.05, 13.66], [-17.72, 10.97, 15.24], [-12.41, 14.62, 15.23], [-12.42, 12.78, 15.23], [-14.16, 13.69, 16.82], [-12.41, 11.84, 16.84], [-15.92, 10.05, 16.85], [-14.17, 10.93, 18.53], [-12.37, 14.56, 18.44], [-12.39, 12.8, 18.37], [-10.64, 13.7, 7.3], [-8.87, 11.82, 7.43], [-12.41, 10.11, 7.43], [-14.19, 10.96, 8.91], [-12.41, 9.13, 8.89], [-8.87, 12.8, 8.89], [-10.64, 13.7, 10.48], [-8.87, 11.88, 10.5], [-12.41, 10.05, 10.5], [-14.19, 10.96, 12.07], [-12.41, 9.14, 12.07], [-8.87, 12.79, 12.07], [-10.64, 13.7, 13.66], [-8.87, 11.88, 13.64], [-12.42, 10.05, 13.65], [-14.19, 10.96, 15.25], [-12.42, 9.13, 15.22], [-8.87, 12.78, 15.21], [-10.65, 13.69, 16.79], [-8.87, 11.84, 16.78], [-12.41, 10.05, 16.82], [-10.63, 10.88, 18.43], [-12.5, 9.07, 18.31], [-8.95, 12.75, 18.25], [-7.09, 8.22, 7.3], [-5.32, 6.34, 7.43], [-5.32, 10.11, 7.43], [-7.09, 10.96, 8.91], [-5.32, 9.13, 8.89], [-5.32, 7.32, 8.89], [-7.09, 8.22, 10.48], [-5.32, 6.4, 10.5], [-5.32, 10.05, 10.5], [-7.09, 10.96, 12.07], [-5.32, 9.14, 12.07], [-5.32, 7.31, 12.07], [-7.09, 8.23, 13.65], [-5.33, 6.4, 13.66], [-5.32, 10.05, 13.66], [-7.08, 10.97, 15.23], [-5.32, 9.15, 15.25], [-5.33, 7.32, 15.25], [-7.07, 8.25, 16.84], [-5.36, 6.41, 16.85], [-5.33, 10.11, 16.88], [-7.13, 5.62, 18.61], [-5.23, 9.2, 18.4], [-5.23, 7.39, 18.39], [-10.64, 8.22, 7.3], [-8.87, 6.34, 7.43], [-8.87, 10.11, 7.43], [-10.64, 10.96, 8.91], [-8.87, 9.13, 8.89], [-8.87, 7.32, 8.89], [-10.64, 8.22, 10.48], [-8.87, 6.4, 10.5], [-8.87, 10.05, 10.5], [-10.64, 10.96, 12.07], [-8.87, 9.14, 12.07], [-8.87, 7.31, 12.07], [-10.64, 8.22, 13.64], [-8.86, 6.4, 13.66], [-8.87, 10.05, 13.64], [-10.65, 10.95, 15.23], [-8.86, 9.14, 15.2], [-8.86, 7.32, 15.23], [-10.66, 8.22, 16.81], [-8.88, 6.41, 16.84], [-8.87, 10.06, 16.73], [-7.16, 10.99, 18.49], [-8.87, 9.18, 18.16], [-8.88, 7.37, 18.26], [-3.55, 8.22, 7.3], [-1.77, 6.34, 7.43], [-5.32, 4.63, 7.43], [-7.09, 5.48, 8.91], [-5.32, 3.64, 8.89], [-1.77, 7.32, 8.89], [-3.55, 8.22, 10.48], [-1.77, 6.4, 10.5], [-5.32, 4.57, 10.5], [-7.09, 5.48, 12.07], [-5.32, 3.65, 12.07], [-1.77, 7.31, 12.07], [-3.55, 8.23, 13.67], [-1.78, 6.39, 13.66], [-5.33, 4.57, 13.66], [-7.1, 5.5, 15.26], [-5.33, 3.66, 15.25], [-1.78, 7.31, 15.24], [-3.55, 8.25, 16.84], [-1.79, 6.39, 16.83], [-5.37, 4.57, 16.85], [-3.62, 5.5, 18.27], [-5.35, 3.59, 18.4], [-1.81, 7.29, 18.43], [-0.0, 2.74, 7.3], [-15.96, 11.82, 7.43], [1.77, 4.63, 7.43], [0.0, 5.48, 8.91], [1.78, 3.64, 8.89], [-15.96, 12.8, 8.89], [0.0, 2.74, 10.48], [-15.96, 11.88, 10.5], [1.77, 4.57, 10.5], [0.0, 5.48, 12.07], [1.77, 3.65, 12.07], [-15.96, 12.79, 12.07], [0.0, 2.74, 13.67], [-15.96, 11.88, 13.66], [1.77, 4.57, 13.66], [0.0, 5.48, 15.25], [1.77, 3.66, 15.24], [-15.96, 12.79, 15.25], [-0.01, 2.75, 16.86], [-15.92, 11.88, 16.85], [1.79, 4.58, 16.83], [-17.64, 10.96, 18.32], [1.8, 3.71, 18.43], [-15.97, 12.86, 18.43], [-3.55, 2.74, 7.3], [1.77, 6.34, 7.43], [-1.77, 4.63, 7.43], [-3.55, 5.48, 8.91], [-1.77, 3.64, 8.89], [-1.77, 1.83, 8.89], [-3.55, 2.74, 10.48], [1.77, 6.4, 10.5], [-1.77, 4.57, 10.5], [-3.55, 5.48, 12.07], [-1.77, 3.65, 12.07], [-1.77, 1.83, 12.07], [-3.55, 2.74, 13.67], [1.77, 6.39, 13.66], [-1.78, 4.57, 13.66], [-3.56, 5.48, 15.24], [-1.78, 3.65, 15.24], [-1.77, 1.83, 15.24], [-3.55, 2.72, 16.84], [1.79, 6.39, 16.84], [-1.79, 4.55, 16.83], [-0.02, 5.48, 18.4], [-1.81, 3.62, 18.46], [-1.75, 1.8, 18.45], [-13.6, 10.4, 31.07], [-11.01, 10.9, 31.18], [-6.67, 11.73, 30.76], [-11.79, 13.1, 30.32], [-10.61, 8.62, 30.25], [-13.03, 8.48, 29.63], [-8.14, 8.68, 29.56], [-8.85, 11.32, 29.27], [-11.94, 10.71, 28.76], [-14.92, 10.1, 28.31], [-10.76, 12.85, 27.99], [-9.78, 9.19, 27.85], [-12.05, 8.36, 27.27], [-13.18, 12.89, 27.23], [-7.49, 11.61, 26.69], [-13.11, 10.49, 26.49], [-10.33, 11.06, 26.13], [-11.06, 14.02, 25.74], [-9.45, 7.88, 25.36], [-8.71, 12.78, 24.9], [-12.59, 12.08, 24.76], [-7.66, 10.59, 24.15], [-12.41, 9.66, 24.12], [-9.94, 9.66, 23.51], [-15.04, 9.77, 23.5], [-10.61, 12.32, 23.1], [-11.14, 7.49, 22.43], [-7.76, 8.14, 22.49], [-8.75, 10.73, 21.62], [-13.46, 9.1, 21.92], [-11.28, 10.07, 21.25], [-6.17, 10.23, 21.19], [-12.34, 12.15, 20.42], [-11.37, 7.98, 19.75], [-10.46, 13.57, 19.72], [-8.97, 8.54, 20.12], [-7.69, 6.75, 31.07], [-5.1, 7.24, 31.18], [-0.75, 8.08, 30.76], [-5.88, 9.45, 30.32], [-4.7, 4.96, 30.25], [-7.12, 4.82, 29.63], [-2.22, 5.03, 29.56], [-2.93, 7.66, 29.27], [-6.03, 7.06, 28.76], [-9.0, 6.45, 28.31], [-4.85, 9.2, 27.99], [-3.86, 5.54, 27.85], [-6.14, 4.71, 27.27], [-7.27, 9.24, 27.23], [-1.58, 7.96, 26.69], [-7.2, 6.83, 26.49], [-4.42, 7.41, 26.13], [-5.15, 10.36, 25.74], [-3.54, 4.23, 25.36], [-2.8, 9.18, 24.97], [-6.65, 8.43, 24.83], [-1.79, 6.95, 24.38], [-6.52, 6.03, 24.08], [-4.07, 6.13, 23.7], [-9.01, 6.05, 23.36], [-4.64, 8.79, 23.19], [-5.08, 3.92, 22.67], [-2.04, 4.57, 22.66], [-2.64, 7.19, 22.05], [-7.2, 5.21, 21.62], [-5.12, 6.66, 21.31], [-3.47, 2.51, 19.94], [-6.47, 8.21, 19.76], [-5.07, 4.47, 20.25], [-3.52, 8.33, 19.94], [-2.41, 5.31, 20.36], [-1.78, 3.1, 31.07], [0.82, 3.59, 31.18], [-12.58, 15.39, 30.76], [0.03, 5.8, 30.32], [-16.52, 12.27, 30.25], [-1.21, 1.17, 29.63], [-14.05, 12.34, 29.56], [-14.76, 14.97, 29.27], [-0.11, 3.41, 28.76], [-3.09, 2.8, 28.31], [1.06, 5.54, 27.99], [-15.69, 12.85, 27.85], [-0.23, 1.05, 27.27], [-1.36, 5.58, 27.23], [-13.41, 15.27, 26.69], [-1.28, 3.18, 26.49], [1.49, 3.75, 26.13], [0.76, 6.71, 25.74], [-15.36, 11.53, 25.36], [3.12, 5.51, 24.99], [-0.74, 4.78, 24.87], [-13.65, 14.26, 24.27], [-0.65, 2.37, 24.21], [-15.95, 13.41, 23.75], [-3.19, 2.4, 23.5], [1.26, 5.12, 23.27], [-17.16, 11.38, 22.64], [-14.08, 11.87, 22.27], [-14.77, 14.55, 22.0], [-1.53, 2.03, 21.86], [-0.05, 2.91, 19.96], [-12.38, 14.95, 21.07], [-0.13, 5.45, 21.18], [-16.01, 11.95, 20.38], [2.2, 5.4, 20.46], [-14.25, 13.72, 19.71]], "largest_force_eV_per_A": 0.042}, "notes_on_the_results": {"warnings": ["The joined cell has rearranged, moving an atom of Si in Ti₅Si₄ by 1.6 Å, and another search could end elsewhere.", "The crystals have begun to react or mix, and the values include that. These atoms have lost at least half of their shortest bonds to their own crystal, and are bonded to the other: 1 Ti of Ti₅Si₄ (from Si to B)."]}, "run_times": ["structure search with the learned potential PET-MAD and D3 (276 atoms): 647 s on 16 vCPUs (Intel Xeon).", "r²SCAN+rVV10 relaxation of a slab in our DFT code, 7 runs (108 to 276 atoms): 238 to 2,330 s each on 16 vCPUs (AMD EPYC, Intel Xeon).", "r²SCAN+rVV10 single point of a slab in our DFT code, 3 runs (276 atoms): 259 to 312 s each on 60 vCPUs (AMD EPYC).", "r²SCAN+rVV10 single point of a slab in our DFT code, 4 runs (108 to 168 atoms): 119 to 178 s each on 16 vCPUs (AMD EPYC)."]}